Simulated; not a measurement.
{"material": "amorphous La₃₁Ge₂₇Ti₂₇Ta₁₅ oxide", "family": "optical oxide films and glasses", "design": {"base": "Ti", "second": "Ge", "second_percent": 27, "third": "Ta", "third_percent": 15, "fourth": "La", "fourth_percent": 31}, "nominal_atomic_percent": {"Ge": 9.25, "La": 10.62, "O": 65.75, "Ta": 5.14, "Ti": 9.25}, "method": "The learned potential PET-MAD-S 1.6 cooled 6 melts of about 99 atoms (starting temperature 3500 to 4200 K) at 77 to 91 K/ps, with its pressure corrected to DFT's, to 45% of their starting temperature, and then to 300 K in a few ps. r²SCAN+rVV10 then relaxed each glass's atoms and volume at 0 K. Springs kept the hot anions from pairing. So fast a quench leaves more disorder than a real glass has, and the composition may really crystallise or unmix. VASP then calculated the cells in r²SCAN+rVV10 at one k-point, without spin. A cell counts as relaxed if no force is over 0.15 eV/Å. A learned potential proposes how the ions follow a strain or a field, and directions in which it slides are pinned. That can leave one cell's modulus a fifth too high. The moduli are Voigt's averages, an upper bound. Neighbours are counted within 1.32 times the cation's usual distance to its three nearest anions, and their means are over the cations. The mean bond length averages each kind of bond's median. The formation energy is from the elements' crystals and molecules, whose runs had their own cutoff and k-meshes, with no correction. The electrons' responses are plain r²SCAN's. The spectrum is of independent electrons on a finer mesh, with the empty bands raised by HSE06's shift. Tauc's line is fitted where α is 30,000 to 200,000 per cm, and no gap is given where it ends well below the cells' lowest transitions. The index is at 633 nm, from ε∞ in a finite field, with that spectrum's dispersion.", "check_against_measurements": {"summary": "Against measurements on dense films and bulk glasses of oxides and oxynitrides, this method's mean error, and its root-mean-square error in a change, were: density 1% low and 5% (45 cases); Young's modulus 18% low and 21% (29 cases); index 1% high and 3% (34 cases); dielectric constant κ 3% low and 37% (76 cases); Tauc gap 13% low and 23% (31 cases, and 1 with no value). Over amorphous materials of all sorts, they were 1% high and 2% for 50 bond lengths, and 1% high and 13% for 53 coordination numbers. No formation energy or thermal conductivity was compared.", "properties": {"density": {"bar": "met", "least_change_taken_as_resolved": "12%"}, "Young's modulus": {"bar": "missed, with an error in a change of 21% (23% among films), against a bar of 11% and 64% for predicting no change", "least_change_taken_as_resolved": "26%"}, "refractive index": {"bar": "missed, with an error in a change of 4.1% among films, against a bar of 3.5% and 19% for predicting no change", "least_change_taken_as_resolved": "7%"}, "dielectric constant κ": {"bar": "missed, with an error in a change of 37% (45% among films), against a bar of 15% and 90% for predicting no change", "least_change_taken_as_resolved": "57%"}, "Tauc gap": {"bar": "missed, with an error in a change of 23%, against a bar of 9% and 39% for predicting no change", "least_change_taken_as_resolved": "26%"}, "mean bond length": {"bar": "missed, with an error in a change of 2.7% among films, against a bar of 2% and 22% for predicting no change", "least_change_taken_as_resolved": "4%"}, "mean coordination number": {"bar": "missed, with an error in a change of 13% (15% among films), against a bar of 10% and 69% for predicting no change", "least_change_taken_as_resolved": "17%"}}}, "known_limit": "In the comparison with measurements, five of nine films with much La or Zr had a calculated κ of 1.6 to 1.8 times the measured one, though two of LaLuO₃ had a third too little. So a rise in κ that comes from adding either may not be real.", "density_g_per_cm3": {"mean": 5.616, "standard_error": 0.055, "cells": 6}, "youngs_modulus_gpa": {"mean": 92.109, "standard_error": 2.639, "cells": 6}, "refractive_index": {"mean": 2.054, "standard_error": 0.015, "cells": 4}, "static_dielectric_constant": {"mean": 18.898, "standard_error": 0.896, "cells": 4}, "tauc_gap_ev": {"mean": 4.436, "standard_error": 0.05, "cells": 4}, "mean_coordination": {"mean": 5.922, "standard_error": 0.039, "cells": 6}, "mean_bond_length_angstrom": {"mean": 2.151, "standard_error": 0.006, "cells": 6}, "formation_energy_ev_per_atom": {"mean": -3.022, "standard_error": 0.012, "cells": 6}, "reuss_lower_bound_on_youngs_modulus_gpa": 86.239, "neighbours": {"Ge": {"O": {"number": 4.291, "median_distance_angstrom": 1.776}}, "La": {"O": {"number": 7.81, "median_distance_angstrom": 2.521}}, "O": {"Ge": {"number": 0.602, "median_distance_angstrom": 1.776}, "La": {"number": 1.255, "median_distance_angstrom": 2.521}, "Ta": {"number": 0.457, "median_distance_angstrom": 1.977}, "Ti": {"number": 0.768, "median_distance_angstrom": 1.942}}, "Ta": {"O": {"number": 5.774, "median_distance_angstrom": 1.977}}, "Ti": {"O": {"number": 5.473, "median_distance_angstrom": 1.942}}}, "spectrum": {"note": "Near and below the gap it includes the defect states that so fast a quench leaves.", "photon_energy_ev": [3.4, 3.9, 4.4, 4.9, 5.4, 5.9, 6.4, 6.9, 7.4], "epsilon_2": [0.0, 0.0, 0.02, 0.342, 1.33, 2.458, 3.231, 3.878, 4.453]}, "notes_on_the_results": {"remarks": ["HSE06's highest filled and lowest empty levels at Γ, which may be a defect's, lie 4.30, 4.60, 4.31, 4.32 eV apart in the cells. It puts the six levels on each side of the gap 1.23 eV further apart, on average, than r²SCAN does.", "Tauc's line is fitted to the cells' mean r²SCAN spectrum of independent electrons, raised by that much, where α is 30,000 to 200,000 cm⁻¹. α first reaches 10,000 cm⁻¹ at 4.70 eV and 100,000 cm⁻¹ at 5.25 eV.", "The cells' own indices are 2.061, 2.061, 2.011, 2.082, and those cells' mean density is 5.561 g/cm³."]}, "run_times": ["melt and quench on the learned potential PET-MAD-S 1.6 (with VASP's single points, to correct its pressure), 6 runs (99 to 100 atoms): 6,212 to 7,509 s each on 4 vCPUs (AMD EPYC, Intel Xeon).", "r²SCAN+rVV10 relaxation in VASP, 6 runs (99 to 100 atoms): 1,158 to 5,233 s each on 16 vCPUs (AMD EPYC, Intel Xeon).", "r²SCAN response to a field in VASP, 4 runs (99 to 100 atoms): 2,349 to 5,029 s each on 16 vCPUs (AMD EPYC, Intel Xeon).", "r²SCAN+rVV10 force constants in VASP, 4 runs (99 to 100 atoms): 1,525 to 3,228 s each on 16 vCPUs (AMD EPYC).", "r²SCAN+rVV10 elastic constants in VASP, 6 runs (99 to 100 atoms): 2,865 to 4,797 s each on 16 vCPUs (AMD EPYC, Intel Xeon).", "HSE06 levels in VASP, 4 runs (99 to 100 atoms): 313 to 552 s each on 16 vCPUs (AMD EPYC, Intel Xeon).", "r²SCAN optical spectrum in VASP, 4 runs (99 to 100 atoms): 1,183 to 2,074 s each on 16 vCPUs (AMD EPYC, Intel Xeon)."]}